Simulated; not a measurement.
{"formula": "Sr5Ge2N6", "space_group": "C2/c", "property": "point defect", "of": {"defect": "O on N's site", "site": ["N", "8f", 0.0564, 0.4613, 0.373]}, "method": {"name": "r²SCAN supercell at one k-point, searched from several starting structures in PBEsol, corrected for its size, and set against HSE06's band edges", "program": "VASP 6.6.1, with our DFT code for the band edges and the permittivity, and pydefect 0.10.1 for the correction", "known_error": "Twenty donors' levels were 0.15 eV from measured ones on average, but the seven deeper than 0.1 eV were 0.4 off and the worst 1.4; formation energies were 0.5 eV off for Schottky and Frenkel pairs, nearly all in halides, and a like calculation of neutral oxygen vacancies was 0.8 eV off."}, "notes": ["Charges from +1 to −1 were calculated, in a supercell of 78 atoms whose images lie 10.4 Å apart. There, at one mean-value k-point, away from Γ, VASP relaxed twelve defect structures with PBEsol, and then, with r²SCAN, the best at each charge that the defect held. A relaxation stops, often at its first step in the second functional, once it is predicted to gain under 4 meV more in the first or 8 meV in the second, and that gain is counted. One that runs out of steps may have up to 50 meV left. The size correction (after Kumagai and Oba) uses a static permittivity of 17 to 37 by axis. Of three sites it is on the one that is lowest at a charge of +1, by 0.14 and 0.38 eV in PBEsol. Its other charges were started only there, and on another site its levels may differ.", "The remaining notes are on the crystal's structure and ground state.", "The gap in r²SCAN is typically 20 to 30% too narrow, by our tests."], "caution": "Some of these results are doubtful; see the notes after them.", "structure": {"cell": {"a": 10.381, "b": 6.556, "c": 13.561, "beta": 100.17}, "sites": [["Sr", "4e", 0, 0.1215, 0.25], ["Sr", "8f", 0.0581, 0.2344, 0.9968], ["Sr", "8f", 0.1553, 0.4122, 0.7155], ["Ge", "8f", 0.223, 0.3746, 0.4239], ["N", "8f", 0.0564, 0.4613, 0.373], ["N", "8f", 0.1484, 0.0435, 0.6483], ["N", "8f", 0.2169, 0.0744, 0.4364]], "relaxed_in": "r²SCAN", "starting_structure": "a calculated one from the Materials Project"}, "values": {"host_band_gap_eV": 2.51, "stable_charges": [1, 0], "transition_levels": [{"charges": "+1/0", "above_valence_band_eV": 2.5, "below_conduction_band_eV": 0.01, "kind": "shallow donor"}], "formation_energy_with_fermi_level_at_valence_band_top_eV": {"+1": -0.65, "0": 1.85, "-1": 4.75}, "formation_energy_with_fermi_level_in_mid_gap_eV": 0.6, "growth_for_these_energies": {"chemical_potentials_from_elements_at_0_K_eV": {"O": -5.2, "N": -0.76}, "in_equilibrium_with": ["solid Sr₂GeN₂ from the Materials Project", "solid SrO from the Materials Project", "solid Sr₃GeN₃ from OQMD"]}}, "ground_state": {"method": "r²SCAN", "program": "our DFT code", "energy_above_hull_meV_per_atom": 0, "magnetic_order": "none"}, "notes_on_the_results": {"notes": ["Aligned by the mean electrostatic potential, HSE06's valence-band top lies 0.54 eV below r²SCAN's, and its conduction-band bottom 0.09 eV above r²SCAN's, whose gap is 1.87 eV with the supercell's settings. Unless it is said below, a deep level stays put while those edges move, so its depth changes by that edge's shift.", "The level (+1/0) is shallow: no deeper state of its electron was found by a search that began in PBEsol, and a hydrogen-like model with a calculated band mass of 0.31 free-electron masses binds it by under 0.01 eV. No negative state was found to be stable in the gap (though the crossing (+1/−1) lies only 0.20 eV inside the conduction band).", "At a charge of +1, it has 1 Ge at 1.87 Å and 4 Sr at 2.47 to 2.81 Å, where N had 1 Ge at 1.84 Å and 4 Sr at 2.46 to 2.74 Å.", "At a charge of −1 it or the atoms near it can rearrange, but the best such structure that was found misses being stable by 0.40 eV where it comes nearest: it has 5 Sr at 2.25 to 2.74 Å and 1 Ge at 2.65 Å, where N had 1 Ge at 1.84 Å and 4 Sr at 2.46 to 2.74 Å, and lies 0.7 Å off the site, and one N atom has moved 0.7 Å away from the defect's site.", "By these energies the crystal can't form from N₂ at 1000 K and 1 bar (−1.03 eV for N), so the growth that needs the least of that gas is taken, whether or not it is the best.", "With the Fermi level less than 0.65 eV above the valence-band top its energy is below zero, so it would form until it had pushed the Fermi level back.", "Only the nearest neighbours are listed, so longer bonds may be left out. HSE06 often makes so wide a gap too narrow, by a few tenths of an eV or, in the widest, by over 2 eV, so levels may lie further from one edge or both than is given, and one just inside the true gap may be missed. The edges' error also passes into the formation energies of charged states, and of those with a shallow or localised carrier."]}, "run_times": {"this_property": ["Our DFT code, r²SCAN single point (26 atoms, 24 k-points): 23 s on 4 vCPUs (AMD EPYC).", "Our DFT code, HSE06 single point with band energies (26 atoms, 30 k-points, bands at 3 k-points): 4.0 min on 16 vCPUs (AMD EPYC).", "Our DFT code, r²SCAN single point with band energies (26 atoms, 50 k-points, bands at 4 k-points): 26 s on 16 vCPUs (Intel Xeon).", "Our DFT code, r²SCAN DFPT Γ-point phonons, permittivity and Born charges with their ground state (26 atoms, 32 k-points, further k-points of its own for the field's response): 2.4 min on 16 vCPUs (AMD EPYC).", "Our DFT code, r²SCAN DFPT Γ-point phonons with their ground state (26 atoms, 147 k-points): 4.1 min on 16 vCPUs (AMD EPYC).", "pydefect, finite-size charge corrections, 14 runs: 3 to 4 s each on 4 vCPUs (AMD EPYC), summing to 44 s.", "Its runs, timed or not, include those on the perfect crystal, and any on an element, but not those behind its hull of competing phases."]}}